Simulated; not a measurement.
{"formula": "BaAgAl", "space_group": "P2_1/c", "property": "plasma frequency and Fermi velocity", "method": {"name": "r²SCAN", "program": "The DFT code and BoltzTraP2 26.3.1", "known_error": "In our tests on 28 metals, its plasma frequencies missed the measured ones by 13% in the median and were mostly too high, most of all in the magnets Fe and FeSn, at 1.7 and 2.6 times the measured."}, "notes": ["BoltzTraP2 interpolated the bands from 1243 irreducible k-points. The sums over the Fermi surface are at 300 K, without spin–orbit coupling. The plasma frequency is Drude's, unscreened. All electrons are taken to have one mean free path λ, which isn't calculated. Correlations that make electrons heavier are left out."], "structure": {"cell": {"a": 6.769, "b": 6.973, "c": 8.496, "beta": 119.03}, "sites": [["Ba", "4e", 0.203, 0.1412, 0.3902], ["Ag", "4e", 0.3862, 0.6018, 0.3164], ["Al", "4e", 0.264, 0.6349, 0.5697]], "relaxed_in": "r²SCAN", "starting_structure": "a calculated one from the Alexandria database"}, "values": {"plasma_frequency_eV": 2.25, "rms_fermi_velocity_1e5_m_per_s": 4.01, "resistivity_times_mean_free_path_1e-16_ohm_m2": 40.6, "lowest_plasma_frequency_eV": 2.0, "highest_plasma_frequency_eV": 2.65, "resistivity_times_mean_free_path_along_best_axis_1e-16_ohm_m2": 31.4, "resistivity_times_mean_free_path_along_worst_axis_1e-16_ohm_m2": 48.4}, "ground_state": {"method": "r²SCAN", "program": "dft", "energy_above_hull_meV_per_atom": 41, "magnetic_order": "none"}, "notes_on_the_results": {"notes": ["The plasma frequency is 2.65 eV at 3° from [10−1], 2.06 at 11° from [101] and 2.00 along b, with a root mean square of 2.25. On their own k-mesh, these sums have 0.35 states per eV and atom at the Fermi level.", "The resistivity times λ is 31.4 × 10⁻¹⁶ Ω m² at 7° from [10−1], 46.8 at 8° from [101] and 48.4 along b, with a harmonic mean of 40.6."]}, "run_times": {"this_property": ["r²SCAN single point with band energies, 7 runs (12 atoms, 150 k-points): from 11 s (bands at 184 k-points) to 42 s (bands at 320 k-points) on 16 vCPUs, summing to 3.0 min.", "BoltzTraP2, band interpolation and Boltzmann transport, 4 runs (12 atoms, 7 bands): from 2 s (66 irreducible k-points) to 7 s (1,243 irreducible k-points) on 4 vCPUs (Intel Xeon), summing to 14 s.", "Together these used 50 vCPU-minutes."]}}